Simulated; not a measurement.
{"formula": "C8H24N7Ta", "space_group": "C2/m", "property": "band gap", "method": {"name": "HSE06, without phonons or spin–orbit coupling, but for the values that name the coupling", "program": "dft", "known_error": ""}, "notes": ["The change that spin–orbit coupling makes to the gap is from HSE06 made self-consistent with it.", "Coordinates of k are in the reciprocal axes of the conventional cell.", "The remaining notes are on the crystal's structure and ground state.", "r²SCAN makes azides too stable beside N₂. So an azide can seem stable though the real one would release energy by giving off N₂."], "values": {"band_gap_eV": 3.08, "gap_type": "indirect, but nearly direct", "valence_top_at": "Γ", "conduction_bottom_at": "zone-boundary point k = (1, 0, −0.5)", "least_direct_gap_eV": 3.09, "least_direct_gap_at": "Γ", "band_gap_with_spin_orbit_eV": 3.07, "least_direct_gap_with_spin_orbit_eV": 3.08}, "structure": {"cell": {"a": 10.771, "b": 11.922, "c": 11.049, "beta": 109.25}, "sites": [["Ta", "4i", 0.2453, 0, 0.2115], ["C", "4i", 0.012, 0, 0.327], ["C", "4i", 0.2292, 0, 0.4773], ["C", "8j", 0.0142, 0.3428, 0.7233], ["C", "8j", 0.1891, 0.2746, 0.6561], ["C", "8j", 0.1951, 0.4, 0.0213], ["N", "4g", 0, 0.1197, 0], ["N", "4i", 0.1501, 0, 0.3424], ["N", "4i", 0.3021, 0, 0.0525], ["N", "8j", 0.0837, 0.122, 0.0996], ["N", "8j", 0.1434, 0.3671, 0.7158], ["H", "4i", 0.0471, 0, 0.7743], ["H", "4i", 0.334, 0, 0.4895], ["H", "8j", 0.0166, 0.408, 0.2236], ["H", "8j", 0.0152, 0.0741, 0.6279], ["H", "8j", 0.0125, 0.2621, 0.7708], ["H", "8j", 0.0589, 0.3379, 0.3731], ["H", "8j", 0.1125, 0.4027, 0.0588], ["H", "8j", 0.1144, 0.2512, 0.5647], ["H", "8j", 0.1852, 0.3251, 0.9625], ["H", "8j", 0.2087, 0.1999, 0.7177], ["H", "8j", 0.2084, 0.0741, 0.5268], ["H", "8j", 0.2146, 0.109, 0.8955], ["H", "8j", 0.2204, 0.2032, 0.3617]], "relaxed_in": "r²SCAN+rVV10", "starting_structure": "a measured one from the Crystallography Open Database"}, "ground_state": {"method": "r²SCAN+rVV10", "program": "dft", "energy_above_hull_meV_per_atom": 200, "band_gap_eV": 2.23, "band_gap_with_spin_orbit_eV": 2.22, "magnetic_order": "none"}, "run_times": {"this_property": ["HSE06 single point with band energies (80 atoms, 18 k-points, bands at 4 k-points): 56 s on 32 vCPUs (Intel Xeon).", "HSE06 single point with band energies (80 atoms, 9 k-points, bands at 2 k-points): 32 s on 16 vCPUs (Intel Xeon).", "HSE06+SOC single point with band energies (80 atoms, 9 k-points, bands at 2 k-points): 3.6 min on 32 vCPUs (Intel Xeon).", "Together these used 2.6 vCPU-hours."]}}